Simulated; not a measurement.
{"formula": "ZnMn(SeO4)2", "space_group": "I-4m2", "property": "Bader charges", "method": {"name": "r²SCAN+U (U = 1.7 eV on Mn), with Bader's analysis of the density", "program": "our DFT code", "known_error": "In our tests on over 100 crystals, our DFT code's and VASP's mean charges of an element differed by 0.01 e in the median, and by about 0.3 e at most, in perchlorates, where our DFT code's match a calculation with all the electrons."}, "notes": ["A Bader charge is not an oxidation state: in a salt it's usually smaller, and in an alloy it also counts how the atoms share the space.", "Our own script averages the atoms' charges, and gives any maximum of the density on a bond between two like atoms of a non-metal or metalloid to those atoms.", "The remaining notes are on the crystal's structure and ground state.", "In our tests on oxides of divalent Mn or Ni, the gap in r²SCAN with a U was mostly too narrow, by up to 1.8 eV.", "r²SCAN+U can choose the wrong magnetic order, or give one to a crystal that really has none."], "structure": {"cell": {"a": 6.844, "c": 6.066}, "sites": [["Zn", "2a", 0, 0, 0], ["Mn", "2c", 0, 0.5, 0.25], ["Se", "2b", 0, 0, 0.5], ["Se", "2d", 0, 0.5, 0.75], ["O", "8i", 0.1837, 0, 0.6757], ["O", "8i", 0.314, 0, 0.077]], "relaxed_in": "r²SCAN+U (U = 1.7 eV on Mn)", "starting_structure": "a calculated one from the Alexandria database"}, "values": {"mean_charges_e": {"Zn": 1.52, "Mn": 1.66, "Se": 2.96, "O": -1.14}, "mean_basin_volumes_Å3": {"Zn": 8.9, "Mn": 9.4, "Se": 8.0, "O": 13.5}}, "ground_state": {"method": "r²SCAN+U", "program": "our DFT code", "energy_above_hull_meV_per_atom": 118, "magnetic_order": "antiferromagnetic"}, "run_times": {"this_property": ["Our DFT code, r²SCAN+U single point with Bader charges (24 atoms, 128 k-points, spin-polarised): 47 s on 16 vCPUs (AMD EPYC)."]}}